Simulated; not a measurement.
{"formula": "Ba2CuO2Se", "space_group": "P4/mmm", "property": "magnetic moments under pressure", "method": {"name": "r²SCAN, from cells of slightly less and more volume with the shape and atoms relaxed, at 0 K", "program": "dft", "known_error": "In our tests of r²SCAN on three strongly magnetic metals, the net moment's fall with pressure was within 12% of the measured one in two of them, but three times too small in YFe₂, and in 29 crystals whose d ln m/d ln V was 1 or more, another meta-GGA found no magnetic order in half, and typically differed by a factor of two in the rest."}, "notes": ["The remaining notes are on the crystal's structure and ground state.", "r²SCAN binds monovalent Cu in oxides too weakly against divalent Cu and the metal, by about 0.1 eV for each Cu atom in our test against measurement. So it makes Cu₂O unstable against CuO and Cu, though the real one is stable.", "Without a U, r²SCAN can turn an insulating oxide or halide with moments into a metal."], "caution": "The crystal's structure or ground state is in some doubt; see the notes after the results.", "structure": {"cell": {"a": 4.022, "c": 7.464}, "sites": [["Ba", "2g", 0, 0, 0.2479], ["Cu", "1c", 0.5, 0.5, 0], ["O", "2f", 0, 0.5, 0], ["Se", "1d", 0.5, 0.5, 0.5]], "relaxed_in": "r²SCAN", "starting_structure": "a calculated one from the Materials Project"}, "values": {"log_moment_slope_with_log_volume": -0.81, "hydrostatic_bulk_modulus_GPa": 67.0}, "ground_state": {"method": "r²SCAN", "program": "dft", "energy_above_hull_meV_per_atom": 18, "magnetic_order": "antiferromagnetic"}, "notes_on_the_results": {"notes": ["With 2% less and more volume (steps of 0.02 in ln V), and the shape and atoms relaxed, in the same magnetic order, the pressure changes by +1.41 and −1.27 GPa, which is a bulk modulus of 67.0 GPa. Each 1% of volume changes a by 0.26% and c by 0.49%.", "The integral of the spin density's size, which is 0.11 μB per atom, changes by +1.28% when squeezed and by −1.95% when stretched, so d ln m/d ln V is −0.81.", "The remaining notes are on the crystal's structure and ground state.", "Only some starts reach its moments, and DFT often gives such a metal moments that the real one lacks, so this one's may not be real."]}, "run_times": {"this_property": ["r²SCAN relaxation in a fixed cell, 5 runs (12 atoms, 360 k-points, spin-polarised): from 13 s (1 step) to 20 s (3 steps) on 16 vCPUs (AMD EPYC), summing to 84 s."]}}